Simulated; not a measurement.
{"formula": "HfO2", "space_group": "Pca2_1", "property": "a dopant's or impurity's charge states, levels and formation energy", "of": {"defect": "interstitial Na"}, "series": ["Guests between the atoms in HfO2 (Pca2_1)", "Na between the atoms in different crystals"], "results": {"r²SCAN": {"method": {"name": "r²SCAN supercell at one k-point, searched from several starting structures in PBEsol, corrected for its size, and set against HSE06's band edges, with the energies of the states that are stable or nearly so from a larger supercell of 192 atoms", "program": "VASP 6.6.1 for the supercells and the alignment of the band edges, and our DFT code for the host's permittivities, gap in HSE06 and competing phases, with our own scripts for the search, the relaxations and the size correction", "known_error": "As it's run here, against 10 measured levels of interstitials (all in Si or Ge), this method was 0.08 eV off on average, or 7% of the gap (18% at worst), where guessing mid-gap is 27% off. Any that it didn't find in the gap (2) count as at its edge. That passed our mark. The tests of the method as it's run here weren't blind: the calculation, and our rules for which values count, were refined after results on those cases had been seen, though nothing was fitted to them. Formation energies were checked only for 8 interstitial 3d metals in Si, and were 0.43 eV (16%) from measured ones on average, and mostly too low.", "formation_energies": "They are VASP's, all raised by 0.15 eV, which is our DFT code's difference from it on single points at a charge of +1, each with its own elements. That is because VASP's PAW files here are lighter."}, "values": {"host_band_gap_in_HSE06_eV": 6.08, "stable_charges": [1], "further_charges_may_be_stable": true, "transition_levels": [], "formation_energy_with_fermi_level_at_valence_band_top_eV": {"+1": -0.57}, "formation_energy_with_fermi_level_in_mid_gap_eV": 2.47, "growth_for_these_energies": {"favours_the_defect": "most", "chemical_potentials_from_elements_at_0_K_eV": {"Na": -0.05}, "in_equilibrium_with": ["solid Hf₆O (structure by analogy)", "solid Na₂HfO₃ (structure by analogy)"]}}, "bader_charges": {"method": "Bader's partition of r²SCAN's density in our DFT code, on VASP's structures and spins, in units of e. They are usually much smaller than formal charges.", "by_the_cell's_charge": {"+1": {"guest": 0.81, "nearest_neighbours": [{"element": "O", "count": 6, "mean_charge": -1.39, "in_the_perfect_crystal": -1.37}]}, "−1": {"guest": 0.81, "nearest_neighbours": [{"element": "O", "count": 5, "mean_charge": -1.39, "in_the_perfect_crystal": -1.37}]}}}, "second_code": {"method": "Our DFT code repeated the stable states in r²SCAN as single points on VASP's structures and spins, with its own PAW files and its own energies of the elements. It then searched each for a lower electronic state, with the spin free and the atoms held. The structures, the band edges, any change in a larger supercell and any hydrogen-like estimate are taken from the first calculation, so those aren't checked.", "formation_energy_from_the_elements_in_mid_gap": {"VASP_eV": 2.27, "dft_eV": 2.42, "difference_as_percent": 6.8}, "search_by_charge": {"+1": "It found no state more than 0.05 eV lower.", "−1": "It found no state more than 0.05 eV lower."}}}, "HSE06": {"method": {"name": "HSE06 supercell at one k-point, with the atoms relaxed from where r²SCAN left them after a search in PBEsol, and corrected for its size, with r²SCAN's changes of energy in a larger supercell of 192 atoms", "program": "Our DFT code, after the semilocal runs in VASP 6.6.1, with our own scripts for the search, the relaxations and the size correction", "known_error": "As it's run here, against 9 measured levels of interstitials (all in Si or Ge), this method was 0.13 eV off on average, or 12% of the gap (28% at worst), where guessing mid-gap is 26% off. Any that it didn't find in the gap (2) count as at its edge. That missed our pass mark, since it lacked over a fifth of the levels. It gave no value for 1 more. The tests of the method as it's run here weren't blind: the calculation, and our rules for which values count, were refined after results on those cases had been seen, though nothing was fitted to them."}, "values": {"host_band_gap_eV": 6.09, "stable_charges": [1], "further_charges_may_be_stable": true, "transition_levels": []}}, "DD-RSH-CAM": {"method": {"name": "DD-RSH-CAM supercell at one k-point, with the atoms relaxed from where r²SCAN left them after a search in PBEsol, and corrected for its size, with r²SCAN's changes of energy in a larger supercell of 192 atoms", "program": "Our DFT code, after the semilocal runs in VASP 6.6.1, with our own scripts for the search, the relaxations and the size correction", "known_error": "As it's run here, against 9 measured levels of interstitials (all in Si or Ge), this method was 0.23 eV off on average, or 20% of the gap (54% at worst), and mostly too high, where guessing mid-gap is 26% off. Any that it didn't find in the gap (2) count as at its edge. That missed our pass mark, since it lacked over a fifth of the levels. It gave no value for 1 more. The tests of the method as it's run here weren't blind: the calculation, and our rules for which values count, were refined after results on those cases had been seen, though nothing was fitted to them."}, "values": {"host_band_gap_eV": 7.12, "stable_charges": [1], "further_charges_may_be_stable": true, "transition_levels": []}}}, "formation_energy_from_the_elements_in_mid_gap": {"about": "The guest comes from its element at 0 K, and any atom that it replaces returns to its own, so no compound limits their chemical potentials. The Fermi level is in the middle of HSE06's gap, and each method has its own lowest charge there. The elements have r²SCAN's structures and magnetic orders in each method, but for weak moments and moves worth under 0.05 eV, and any change that r²SCAN found in a larger supercell is added in each. Unless it's noted otherwise, the r²SCAN and rev-vdW-DF2 values are VASP's, shifted by our DFT code's difference from it on single points in r²SCAN. The HSE06 value comes from the same code and supercells as its levels, with no dispersion forces. The rev-vdW-DF2 value comes from single points in VASP on r²SCAN's structures and spins, at each charge within 0.5 eV of the lowest in r²SCAN. HSE06's and rev-vdW-DF2's formation energies haven't been checked against measurements.", "r²SCAN": {"program": "VASP, shifted towards our DFT code", "charge": 1, "energy_eV": 2.42}, "HSE06": {"program": "our DFT code", "charge": 1, "energy_eV": 2.58, "by_charge_with_fermi_level_at_valence_band_top_eV": {"+1": -0.46}}, "rev-vdW-DF2": {"program": "VASP, shifted towards our DFT code", "charge": 1, "energy_eV": 2.71}, "agreement": {"on_the_sign": "they agree", "spread_eV": 0.29, "spread_as_percent_of_the_mean_size": 11}}, "explaining_quantities": {"about": "These are for the first supercell, and the charges that came out stable, except those whose energy is only an estimate. Each functional relaxes from the last one's structure, and stops once it's predicted to gain under 8 meV more (16 in r²SCAN, after its first step), so distances may be a few hundredths of an Å off its own minimum, or still the last one's. One k-point can split bonds that should be equal, by as much as 6% for a soft centre in a narrow gap, and so a splitting of that size doesn't show a real distortion. A guest's move off its site may be false too. Orbitals are Kohn–Sham ones at the supercell's one k-point, which misses the band edges, and count from that functional's own valence-band top with no correction for the cell's charge, so they aren't transition levels. The nearest atoms needn't all be bonded.", "host_band_edges_on_r²SCAN's_structure_with_the_mean_potentials_aligned": {"r²SCAN": {"valence_band_top_eV": 0.0, "conduction_band_bottom_eV": 4.9}, "HSE06": {"valence_band_top_eV": -0.73, "conduction_band_bottom_eV": 5.36}}, "host_static_permittivity_in_r²SCAN_principal_values": [19.2, 23.7], "r²SCAN": {"moments_and_shares": "within VASP's atomic spheres", "by_charge": {"+1": {"nearest_atoms_Å": {"O": [1.99, 2.05, 2.11, 2.14, 2.25, 2.28]}, "largest_move_of_a_host_atom_Å": 0.33, "the_cell's_moment_μB": 0, "highest_filled_orbital": {"eV": -0.13, "percent_on_the_guest": 0}, "lowest_empty_orbital": {"eV": 4.93, "percent_on_the_guest": 0}}, "-1": {"is_settled": false, "nearest_atoms_Å": {"O": [2.01, 2.04, 2.07, 2.22, 2.33, 2.5]}, "largest_move_of_a_host_atom_Å": 0.7, "the_cell's_moment_μB": 0, "highest_filled_orbital": {"eV": 3.41, "percent_on_the_guest": 0}, "lowest_empty_orbital": {"eV": 4.91, "percent_on_the_guest": 0}}}}, "HSE06": {"moments_and_shares": "Hirshfeld's and Voronoi's, in our DFT code", "by_charge": {"+1": {"nearest_atoms_Å": {"O": [1.98, 2.05, 2.11, 2.15, 2.25, 2.29]}, "largest_move_of_a_host_atom_Å": 0.33, "the_cell's_moment_μB": 0, "highest_filled_orbital": {"eV": -0.13, "percent_on_the_guest": 0}, "lowest_empty_orbital": {"eV": 6.11, "percent_on_the_guest": 0}}, "-1": {"is_settled": false, "nearest_atoms_Å": {"O": [2.0, 2.03, 2.06, 2.22, 2.34, 2.47]}, "largest_move_of_a_host_atom_Å": 0.69, "the_cell's_moment_μB": 0, "highest_filled_orbital": {"eV": 3.96, "percent_on_the_guest": 1}, "lowest_empty_orbital": {"eV": 6.09, "percent_on_the_guest": 1}}}}, "DD-RSH-CAM": {"moments_and_shares": "Hirshfeld's and Voronoi's, in our DFT code", "by_charge": {"+1": {"nearest_atoms_Å": {"O": [1.98, 2.05, 2.1, 2.14, 2.24, 2.28]}, "largest_move_of_a_host_atom_Å": 0.31, "the_cell's_moment_μB": 0, "highest_filled_orbital": {"eV": -0.14, "percent_on_the_guest": 0}, "lowest_empty_orbital": {"eV": 7.14, "percent_on_the_guest": 0}}, "-1": {"is_settled": false, "nearest_atoms_Å": {"O": [1.99, 2.03, 2.06, 2.21, 2.34, 2.48]}, "largest_move_of_a_host_atom_Å": 0.68, "the_cell's_moment_μB": 0, "highest_filled_orbital": {"eV": 4.34, "percent_on_the_guest": 1}, "lowest_empty_orbital": {"eV": 7.13, "percent_on_the_guest": 1}}}}}, "structure": {"host": {"relaxed_in": "r²SCAN", "relaxed_by": "our DFT code", "cell": {"a": 5.246, "b": 5.03, "c": 5.059}, "sites": [["Hf", "4a", 0.0325, 0.2329, 0], ["O", "4a", 0.1329, 0.4299, 0.3604], ["O", "4a", 0.2322, 0.9611, 0.75]], "starting_structure": "a calculated one from the Materials Project"}, "defect_in_r²SCAN": {"supercell_vectors_Å": [[10.492, 0.0, 0.0], [5.246, -10.06, 0.0], [5.246, 0.0, -10.118]], "the_16_nearest_atoms_from_the_guest_by_charge_Å": {"+1": [["O", -1.26, 1.0, -1.18], ["O", 1.23, -1.33, 0.97], ["O", 0.76, -1.23, -1.54], ["O", 0.25, 1.47, 1.54], ["O", 1.46, 1.44, -0.93], ["O", -1.45, -1.44, 1.01], ["Hf", -0.63, -0.12, 2.51], ["Hf", 2.58, -0.24, -0.25], ["Hf", -0.28, 2.63, -0.3], ["Hf", -0.21, -2.67, -0.2], ["O", -1.84, -1.51, -1.51], ["Hf", -2.9, -0.19, -0.24], ["O", -2.33, 0.82, 1.56], ["Hf", -0.63, -0.22, -2.85], ["O", 2.96, 0.8, 1.54], ["O", 0.77, -1.24, 3.54]], "-1, not settled": [["O", 1.07, 1.31, -1.08], ["O", -1.3, -1.1, 1.13], ["O", -1.13, -0.76, -1.56], ["O", 1.39, -1.3, 1.14], ["O", -0.44, 1.65, 1.59], ["O", 1.73, -1.07, -1.46], ["O", -1.67, 1.74, -0.82], ["Hf", 0.4, 0.03, 2.55], ["Hf", -2.68, 0.0, -0.16], ["Hf", 0.42, 0.05, -2.76], ["Hf", 2.8, 0.11, -0.18], ["Hf", 0.07, 2.85, -0.2], ["O", 2.13, 1.03, 1.64], ["Hf", 0.18, -2.87, 0.23], ["O", -3.09, 0.99, 1.69], ["O", -1.57, -3.3, -0.82]]}}}, "notes": {"on all the methods": ["Charges from +1 to −1 were calculated, in a supercell of 96 atoms whose images lie 10.5 Å apart. There, at one mean-value k-point, away from Γ, VASP relaxed 46 defect structures with PBEsol, and then, with r²SCAN, the best at each charge that the defect held. A relaxation stops, often at its first step in the second functional, once it is predicted to gain under 4 meV more in the first or 8 meV in the second (16 after its first step), and that gain is counted. One that runs out of steps may have up to 50 meV left. The size correction (after Kumagai and Oba) uses a static permittivity of 19 to 24 by axis. Of the structures in PBEsol, 28 began from random places, at charges of +1, 0 and −1, and four of these came to no usable end. Where PBEsol left other forms near the best there, the lowest few were relaxed in r²SCAN too. That stage, with its finds carried to nearby charges, lowered the first supercell's own state by 0.10 eV at 0. Since the first supercell's size can decide between close structures, one more of them, at a charge of −1, was relaxed in r²SCAN in a larger one too. No clearly lower state came of that.", "At a charge of −1 the defect has more electrons than its kind usually holds. The extra electrons may be trapped on the host's atoms beside it, and no run shows whether they would be lower if trapped far away.", "Only its likeliest places and some random ones were calculated, so a lower one may have been missed.", "A guest that takes a host atom's site, and leaves that atom between the others, can count as this defect too, but the search often misses such forms. The values aren't compared with those of the two as separate defects, which may cost less.", "Only the nearest neighbours are listed, so longer bonds may be left out.", "Every value leaves out spin–orbit coupling, which in r²SCAN narrows the host's gap by 0.05 eV (1%).", "The host was relaxed with its symmetry kept. On a coarser k-mesh that both codes took, VASP's gap with the supercell's PAW files differs from our DFT code's in HSE06 by −0.092 eV (−1.5%), and in DD-RSH-CAM by −0.169 eV (−2.4%). The conduction-band bottom is set by our DFT code's gap, so depths below it from VASP's cells would change by as much against VASP's own.", "DD-RSH-CAM's share of exact exchange comes from the electronic permittivity in r²SCAN, and wasn't made self-consistent. Fitted to the screening in the random-phase approximation on r²SCAN's bands, its inverse range is 1.53 Å⁻¹.", "The search can still miss a lower structure. In 91 settled defects of a random sample, twelve further random starting structures at each charge that they held lowered the least energy at some Fermi level by over 0.1 eV in 11, in r²SCAN's first supercell. The median of those falls was 0.4 eV (17% of the gap), and the largest 1.9 eV. Counting unstable charges too, 27 of 424 states fell by over 0.1 eV. This record's values include no such further random structures.", "At a charge of 0, the stage with random starts replaced the search's earlier state, for a gain of under 0.5 eV. That earlier state didn't go on to any larger supercell or hybrid, where it could be the lower. ", "To scale any error here, 0.1 eV is 1.6% of this crystal's gap in HSE06. The tests and other runs of ours that the methods' notes cite mostly used earlier builds of the programs."], "on r²SCAN": ["Aligned by the mean electrostatic potential, HSE06's valence-band top lies 0.73 eV below r²SCAN's, and its conduction-band bottom 0.46 eV above r²SCAN's, whose gap is 4.90 eV with the supercell's settings. Unless it is said below, a deep level stays put while those edges move, so its depth changes by that edge's shift.", "With r²SCAN, VASP also relaxed the states that are stable or nearly so in a larger supercell, of 192 atoms whose images lie 14.3 Å apart, and corrected them likewise. That changed their energies by 0.00 eV at +1, −0.05 eV at 0, −0.06 eV at 0 with the electron trapped and −0.01 eV at −1. The results include those changes, while the structures and the relaxation that follows a capture are the first cell's. Any other charge takes the change of the nearest one that was repeated without a trapped carrier. Counting from the valence-band top, the first cell alone gave (+1/−1) at 5.21 eV. Not all of that is settled.", "At a charge of +1, it has 6 O at 1.99 to 2.28 Å. At a charge of −1, it has 5 O at 2.01 to 2.33 Å.", "From its element at 0 K, whatever else that would form, it costs 0.05 eV less.", "The following capture's numbers are only for information, and aren't settled, since the energy of one of its two charges isn't. At a charge of 0 the defect can capture a hole from the valence-band top, which frees 5.23 eV. The atoms then move, by 4.3 amu^½ Å in mass-weighted distance, and give 1.31 eV to phonons, so the emission peaks at 3.92 eV. Of that relaxation, 0.31 eV is the correction for the cell's size, mostly for the ions' polarisation beyond it. The motion and its forces are only those within the cell. By the forces that set off that motion, the phonons' mean energy is 53 meV, and so the Huang–Rhys factor is 25. That makes the band 0.62 eV wide at half its height in the cold, and 0.71 eV at 300 K. The two states' parabolas cross 2.9 eV up, which is the classical barrier to capture without light. Any error in HSE06's gap passes into these energies. This capture is at the level (+1/0), 5.23 eV above the valence-band top and 0.85 eV below the conduction-band bottom. That isn't among the levels above, since the state at a charge of 0 misses being stable by 0.03 eV where it comes nearest. In that state the electron traps itself. It is shared by two Hf, which close from 3.33 to 3.07 Å and hold 46% and 21% of its orbital.", "A charge more negative than 0 would be unusual for this defect, and isn't counted. Whether a charge more negative than +1 is stable isn't known, since that turns on an energy that this method can't give.", "These numbers aren't settled, and are only for information. With the Fermi level at the valence-band top, the formation energy came out at 4.66 eV at a charge of 0 and 9.85 eV at −1. Counted from the valence-band top, the runs put the level (+1/−1) at 5.21 eV.", "O₂ is taken as no richer than at 1000 K and 1 bar, and all else is at 0 K. With the Fermi level less than 0.57 eV above the valence-band top its energy is below zero, so it would form until it had pushed the Fermi level back.", "HSE06 often makes so wide a gap too narrow, by a few tenths of an eV or, in the widest, by over 2 eV, so levels may lie further from one edge or both than is given, and one just inside the true gap may be missed. The edges' error also passes into the formation energies of charged states, and of those with a shallow or localised carrier.", "The chemical potentials rest on energies at 0 K in r²SCAN, by our DFT code, of the elements, the host and any competing phases, each relaxed within its symmetry and searched for lower magnetic states in small cells. Those phases were picked from lists of known and predicted crystals by earlier calculations and learned potentials' estimates, so one may have been missed. Unmeasured cells that seem to be only the host with a little of the guest weren't counted.", "The potentials depend on a compound of which our lists have no measured structure. If it isn't really so stable, the defect would usually cost less.", "Between the charges +1 and −1 this Na's Bader charge changes by only 0.01 e, so the carriers that make that difference probably lie mostly on the host's atoms."], "on HSE06": ["Our DFT code then relaxed the perfect cell and four of the defect's structures in HSE06, on the same lattice. The perfect cell's atoms moved by up to 0.01 Å, which gained 0.01 eV, and the defect's structures were given the same moves beforehand. The valence-band top and the gap of 6.09 eV are HSE06's by our DFT code for the crystal's own cell, whose atoms were relaxed likewise, but on a k-mesh and with its symmetry kept. That widened the gap by 0.01 eV.", "The study in r²SCAN has these doubts. A charge more negative than 0 would be unusual for this defect, and isn't counted. Whether a charge more negative than +1 is stable isn't known, since that turns on an energy that this method can't give. The hybrid started only from its structures, so a level beside a charge of −1 isn't settled here either.", "At each structure's end our DFT code searched for a lower electronic state, with the net spin free. The atoms were held in that search, so it can miss a state that is lower only once they have moved. For the states that count it found none more than 0.03 eV lower.", "With r²SCAN, VASP also relaxed the states that are stable or nearly so in a larger supercell, of 192 atoms whose images lie 14.3 Å apart, and corrected them likewise. That changed their energies by 0.00 eV at +1, −0.06 eV at 0 and −0.01 eV at −1. HSE06 wasn't run in that cell, and its energies at those charges are given the same changes. Any other charge takes the change of the nearest one that was repeated without a trapped carrier. Where its own electron is spread and not trapped, that state takes the change of the one without it.", "As the Fermi level rises through the gap, the defect's charge seems to go from +1 to −1. (+1/−1) isn't settled, and came out 5.31 eV above the valence-band top and 0.78 eV below the conduction-band bottom. It takes more than one electron at once (negative U), and there the charge 0 lies 0.14 eV higher.", "Counting from the valence-band top, the study from r²SCAN's energies, in HSE06's gap of 6.08 eV on r²SCAN's structure, has (+1/−1) at 5.21 eV. Not all of that study's levels are settled.", "At a charge of +1, it has 6 O at 1.98 to 2.29 Å. At a charge of −1, it has 5 O at 2.00 to 2.34 Å.", "The defect's own relaxation in HSE06 gained 0.02 eV at +1, 0.01 eV at 0 and 0.02 eV at −1.", "The following capture's numbers are only for information, and aren't settled, since one of its two states isn't counted as stable. At a charge of −1 the defect can capture a hole from the valence-band top, which frees 5.17 eV. The atoms then move, by 11.0 amu^½ Å in mass-weighted distance, and give 1.15 eV to phonons, so the emission peaks at 4.02 eV. Of that relaxation, 0.23 eV is the correction for the cell's size, mostly for the ions' polarisation beyond it. The motion and its forces are only those within the cell. By the forces that set off that motion, the phonons' mean energy is 51 meV, and so the Huang–Rhys factor is 22. That makes the band 0.57 eV wide at half its height in the cold, and 0.66 eV at 300 K. The two states' parabolas cross 3.5 eV up, which is the classical barrier to capture without light. Any error in HSE06's gap passes into these energies. This capture is at the level (0/−1), 5.17 eV above the valence-band top and 0.92 eV below the conduction-band bottom. That isn't among the levels above, since the state at a charge of 0 misses being stable by 0.14 eV where it comes nearest. In that state, with one unpaired electron and 61% of the atoms' spin on two Hf, it has 5 O at 1.99 to 2.18 Å.", "HSE06 often makes so wide a gap too narrow, by a few tenths of an eV or, in the widest, by over 2 eV, so levels may lie further from one edge or both than is given, and one just inside the true gap may be missed."], "on DD-RSH-CAM": ["Our DFT code then relaxed the perfect cell and four of the defect's structures in DD-RSH-CAM, on the same lattice. The perfect cell's atoms moved by up to 0.01 Å, which gained 0.03 eV, and the defect's structures were given the same moves beforehand. The valence-band top and the gap of 7.12 eV are DD-RSH-CAM's by our DFT code for the crystal's own cell, whose atoms were relaxed likewise, but on a k-mesh and with its symmetry kept. That widened the gap by 0.03 eV. DD-RSH-CAM's share of exact exchange falls from 100% at short range to 21% at long range, which is the inverse of the crystal's electronic permittivity, and is half way between at 0.3 Å. Where a band edge is made of d levels whose shell isn't full, DD-RSH-CAM's gap can be far too wide: by 1 to 3 eV in the monoxides from MnO to NiO (Liu et al., 2020, J. Phys.: Condens. Matter 32, 015502). In our tests it is 0.7 eV too wide in TiO₂, whose shell is empty, and in LiCoO₂, whose cobalt has no moment, it is 6.5 eV where HSE06 gives 4.2.", "The study in r²SCAN has these doubts. A charge more negative than 0 would be unusual for this defect, and isn't counted. Whether a charge more negative than +1 is stable isn't known, since that turns on an energy that this method can't give. The hybrid started only from its structures, so a level beside a charge of −1 isn't settled here either.", "At each structure's end our DFT code searched for a lower electronic state, with the net spin free. The atoms were held in that search, so it can miss a state that is lower only once they have moved. For the states that count it found none more than 0.03 eV lower.", "With r²SCAN, VASP also relaxed the states that are stable or nearly so in a larger supercell, of 192 atoms whose images lie 14.3 Å apart, and corrected them likewise. That changed their energies by 0.00 eV at +1, −0.06 eV at 0 and −0.01 eV at −1. DD-RSH-CAM wasn't run in that cell, and its energies at those charges are given the same changes. Any other charge takes the change of the nearest one that was repeated without a trapped carrier. Where its own electron is spread and not trapped, that state takes the change of the one without it.", "As the Fermi level rises through the gap, the defect's charge seems to go from +1 to −1. (+1/−1) isn't settled, and came out 6.03 eV above the valence-band top and 1.10 eV below the conduction-band bottom. It takes more than one electron at once (negative U), and there the charge 0 lies 0.12 eV higher.", "Counting from the valence-band top, the study from r²SCAN's energies, in HSE06's gap of 6.1 eV, has (+1/−1) at 5.21 eV. That puts (+1/−1) 0.88 eV below HSE06's conduction-band bottom. Not all of that study's levels are settled.", "At a charge of +1, it has 6 O at 1.98 to 2.28 Å. At a charge of −1, it has 5 O at 1.99 to 2.34 Å.", "The defect's own relaxation in DD-RSH-CAM gained 0.01 eV at +1, 0.02 eV at 0 and 0.03 eV at −1.", "The following capture's numbers are only for information, and aren't settled, since one of its two states isn't counted as stable. At a charge of −1 the defect can capture a hole from the valence-band top, which frees 5.91 eV. The atoms then move, by 10.9 amu^½ Å in mass-weighted distance, and give 1.22 eV to phonons, so the emission peaks at 4.69 eV. Of that relaxation, 0.23 eV is the correction for the cell's size, mostly for the ions' polarisation beyond it. The motion and its forces are only those within the cell. By the forces that set off that motion, the phonons' mean energy is 52 meV, and so the Huang–Rhys factor is 23. That makes the band 0.59 eV wide at half its height in the cold, and 0.68 eV at 300 K. The two states' parabolas cross 4.5 eV up, which is the classical barrier to capture without light. Any error in DD-RSH-CAM's gap passes into these energies. This capture is at the level (0/−1), 5.91 eV above the valence-band top and 1.21 eV below the conduction-band bottom. That isn't among the levels above, since the state at a charge of 0 misses being stable by 0.12 eV where it comes nearest. In that state, with one unpaired electron and 62% of the atoms' spin on two Hf, it has 5 O at 1.98 to 2.17 Å."]}, "run_times": ["HSE06 single point, with a search for lower states, in our DFT code, 2 runs (96 to 97 atoms): 18 to 19 s each on one H200.", "HSE06 relaxation, with a search for lower states, in our DFT code, 5 runs (96 to 97 atoms): 15 to 35 s each on one H200.", "HSE06 band edges of the host in our DFT code (12 atoms): 23 s on 16 vCPUs (AMD EPYC).", "HSE06 relaxation of the host's own cell in our DFT code (12 atoms): 108 s on 8 vCPUs (Intel Xeon).", "HSE06 band edges of the host in our DFT code (12 atoms): 85 s on 8 vCPUs (Intel Xeon).", "DD-RSH-CAM single point, with a search for lower states, in our DFT code, 2 runs (96 to 97 atoms): 35 to 36 s each on one H200.", "DD-RSH-CAM relaxation, with a search for lower states, in our DFT code, 5 runs (96 to 97 atoms): 26 to 51 s each on one H200.", "DD-RSH-CAM band edges of the host in our DFT code (12 atoms): 36 s on 16 vCPUs (AMD EPYC).", "DD-RSH-CAM relaxation of the host's own cell in our DFT code (12 atoms): 129 s on 8 vCPUs (AMD EPYC).", "DD-RSH-CAM band edges of the host in our DFT code (12 atoms): 186 s on 8 vCPUs (Intel Xeon).", "HSE06 relaxation, with a search for lower states, in our DFT code (97 atoms): 2,060 s on 8 vCPUs (Intel Xeon).", "DD-RSH-CAM relaxation, with a search for lower states, in our DFT code (97 atoms): 1,956 s on 8 vCPUs (AMD EPYC).", "HSE06 single point of a reference in our DFT code (1 atoms): 18 s on 8 vCPUs (AMD EPYC).", "r²SCAN single point, with a search for lower states, in our DFT code, 3 runs (96 to 97 atoms): 74 to 175 s each on 8 vCPUs (AMD EPYC).", "r²SCAN single point of a reference in our DFT code (1 atoms): 4 s on 8 vCPUs (AMD EPYC)."]}